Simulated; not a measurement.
{"formula": "TiOsP", "space_group": "P-62m", "property": "optical response and colour of a metal", "method": {"name": "r²SCAN", "program": "dft", "known_error": "In our tests on 21 metals, its reflectance near 633 nm missed the measured one by 4 percentage points in the median, but by 19 to 28 in copper, TiN and AuAl₂, and in an earlier test by 38 in VN."}, "notes": ["The spectrum is that of independent particles, without local fields or spin–orbit coupling. The free electrons' damping isn't calculated, but taken as 0.1 eV. The transitions between bands are smeared by 0.1 eV, and their lifetimes, which would smooth peaks and dips, are left out.", "A reflectance is a flat surface's at normal incidence, and the colour is that of its mirror reflection in daylight. They and ε are means over polarisations. The film is free-standing and has that mean ε, and the sunlight is AM1.5G. The sphere is far smaller than the wavelength, and a value for a range is a mean over photon energy.", "The lowest plasmon is taken as the first energy at which ε₁ rises through zero with an ε₂ under 2, or under 5 if that zero is sharp. The strongest peak of energy loss can lie far higher. Over 8 eV ε₁ often grazes zero, so the plasmon can be many eV wide, and another zero could have counted. Its energy hasn't been tested against measurement.", "The remaining notes are on the crystal's structure and ground state.", "A real form can lie above another if it is made at high pressure or temperature. DFT can also misrank two forms, as r²SCAN puts rutile above anatase, and hcp Co above bcc."], "caution": "The crystal's structure or ground state is in some doubt; see the notes after the results.", "values": {"unscreened_plasma_energy_of_free_electrons_eV": 2.82, "least_unscreened_plasma_energy_over_polarisations_eV": 2.0, "polarisation_of_plasmon_and_onset": "along c", "lowest_plasmon_eV": 23.39, "interband_onset_eV": null, "reflectance_percent": {"450 nm": 53, "550 nm": 52, "633 nm": 52, "650 nm": 53}, "permittivity_at_633_nm": {"ε1": 8.9, "ε2": 24}, "interband_ε2": {"0.5 eV": 39, "0.75 eV": 44, "1 eV": 27, "1.25 eV": 22, "1.5 eV": 24, "2 eV": 23, "3 eV": 18, "5 eV": 9.1}, "colour_CIELAB": {"L*": 77, "a*": 0, "b*": -1, "C*": 1}, "sunlight_absorbed_by_an_opaque_piece_percent": 46, "daylight_through_a_10_nm_film_percent": 18, "width_of_hyperbolic_range_eV": 0.0, "absorption_of_a_small_sphere_in_water_um2_per_um3": {"400 to 700 nm": 10, "700 to 1350 nm": 4.1}, "mean_interband_ε2_from_800_to_2500_nm": 32}, "structure": {"cell": {"a": 6.231, "c": 3.702}, "sites": [["Ti", "3f", 0.417, 0, 0], ["Os", "3g", 0.7473, 0, 0.5], ["P", "1a", 0, 0, 0], ["P", "2d", "1/3", "2/3", 0.5]], "relaxed_in": "r²SCAN", "starting_structure": "a calculated one from the Materials Project"}, "ground_state": {"method": "r²SCAN", "program": "dft", "energy_above_hull_meV_per_atom": 19, "magnetic_order": "none"}, "notes_on_the_results": {"notes": ["The free electrons' plasma energy is 2.82 eV (2.0 across c and 4.0 along c). The plasmon is given for light polarised along c, where the crystal conducts best. That polarisation's ε₁ first rises through zero at 0.84 eV, but with an ε₂ of 28 that is too damped to count as a plasmon. The lowest zero that is sharp, or has little loss, is the plasmon at 23.39 eV.", "Up to 8 eV, the mean ε₂ of the transitions between bands has a local peak of 11 at 6.1 eV. For light polarised along c, the ε₂ of the transitions between bands is already over 1 at 0.3 eV, the lowest energy that is looked at, so no onset is given. A clear window, in which it stays under 1 just above the plasmon, is looked for only where the plasmon lies under 5 eV.", "At 633 nm, depending on the polarisation, it reflects 52% across c and 54% along c, a contrast of 3 points by the unrounded values.", "The absorption of a small sphere of it in water has no strong, clear peak between 0.5 and 5 eV, but rises to 50 μm² per μm³ by 5 eV. The sphere's plasmon needs ε₁ near −3.5 and a small ε₂.", "From 3.61 eV to 4.30 eV, ε₁ is negative for one polarisation and positive for another, and that is the widest of several such stretches. But to count as hyperbolic it has to be larger in size than ε₂ in both, and no such range is 0.05 eV wide. Within that stretch it comes nearest at 4.05 eV, where ε is −3.3 + 15i across c and 3.4 + 16i along c.", "The remaining notes are on the crystal's structure and ground state.", "The crystal lies 19 meV per atom above another structure of this formula, one built by analogy with a form of TiFeP, in space group Pnma."]}, "run_times": {"this_property": ["r²SCAN single point with independent-particle optics (9 atoms, 588 k-points, 70 empty bands): 18 min on 4 vCPUs (AMD EPYC)."]}}